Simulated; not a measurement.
{"formula": "SnGeVO6", "space_group": "P4_2nm", "property": "magnetic ground state among collinear orders", "method": {"name": "r²SCAN+U (U = 1 eV on V)", "program": "dft", "known_error": "On oxides and halides with a U in our tests, it told rightly whether a magnet has a net moment or is an antiferromagnet in 158 of 184, missed measured ordered moments by 0.3 μB on average, and gave an order to 10 of 11 that really have none. Its competing phases and elements may have used one too. Put on one zero, their energies agreed within 0.13 meV per atom in nine of ten, but about one magnetic run in fifty ended in another state."}, "notes": ["The moments are spins alone, and a site's is that within a sphere whose radius is about 0.4 of its atom's shortest bond.", "The values with spin–orbit coupling rest on a further run, with no atom moved and the spins started along c. All the others leave it out.", "A U can give moments to a compound with one d electron that really has none, as it does the metal SrVO₃, and VO₂, whose ions really pair."], "caution": "Some of these results are doubtful; see the notes after them.", "values": {"magnetic_order": "antiferromagnetic", "kind_of_order_is_decided_in_this_method": true, "net_moment_μB_per_formula_unit": 0.0, "site_moments_μB": {"V": [0.82, -0.82]}, "with_spin_orbit": {"sizes_of_spin_moments_μB": {"V": 0.82}}, "without_it_on_the_same_k_points": {"sizes_of_spin_moments_μB": {"V": 0.82}}, "list_of_orders": [{"order": "the ground state's order (spins opposed in none of the V–V pairs at 4.53 Å and all at 5.56 Å)", "energy_meV_per_magnetic_atom": -4.5}, {"order": "spins opposed in none of the V–V pairs at 4.53 Å and half at 5.56 Å", "energy_meV_per_magnetic_atom": -2.3}, {"order": "spins opposed in all of the V–V pairs at 4.53 Å and half at 5.56 Å", "energy_meV_per_magnetic_atom": -2.1}, {"order": "spins opposed in half of the V–V pairs at 4.53 Å and half at 5.56 Å", "energy_meV_per_magnetic_atom": -2.1}, {"order": "parallel spins", "energy_meV_per_magnetic_atom": 0}]}, "structure": {"cell": {"a": 4.534, "c": 9.077}, "sites": [["Sn", "2a", 0, 0, 0], ["Ge", "2a", 0, 0, 0.3342], ["V", "2a", 0, 0, 0.6663], ["O", "4c", 0.1835, 0.1835, 0.4981], ["O", "4c", 0.2012, 0.2012, 0.178], ["O", "4c", 0.2051, 0.2051, 0.8273]], "relaxed_in": "r²SCAN+U (U = 1 eV on V)", "starting_structure": "a calculated one from the Alexandria database"}, "ground_state": {"method": "r²SCAN+U", "program": "dft", "energy_above_hull_meV_per_atom": 23}, "notes_on_the_results": {"notes": ["By their coarse meshes of k-points, the list's energies can be several meV off.", "Spins are parallel out to 4.53 Å, and opposed in all of the V–V pairs at 5.56 Å and in none at 6.41 Å. The spins form alternating (001) layers, 4.5 Å apart.", "This is the lowest state found from eight collinear starts. The list's distances and energies, per V, are from rougher runs with fewer k-points, on the structure relaxed from parallel spins. With the full k-points, and relaxed only where that promised a gain, this state lies 4.5 meV per V below parallel spins. Relaxing this order promised next to no gain, so its structure is the one to which the parallel start relaxed. The list leaves out the state without moments, which lies at +804.", "The electrons with a U may settle in several states, and this is the lowest that a search found in this cell."]}}